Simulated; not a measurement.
{"formula": "Na2UO4", "space_group": "Pbam", "property": "surface energy and band edges", "of": {"face": "(1 1 0)", "termination": "Na, with O at 0.24 Å beneath it as cut"}, "method": {"name": "r²SCAN on a slab, with HSE06 for the band edges that are marked so", "program": "dft", "known_error": "In our tests on ten faces, ionisation energies were on average 0.4 eV off in HSE06 and 0.8 in r²SCAN, and up to 1.1 and 1.7 too low (MgO), and seven faces' affinities 0.3 and 0.4 eV off on average, and up to 0.9 and 1.2; the surface energy is untested."}, "notes": ["The band edges are the crystal's own, and leave out the face's states in the gap.", "The cut breaks 20.3 Na–O (2.34 to 2.66 Å) bonds per nm², for the two new faces together.", "The slab is bare and stoichiometric. A learned potential (PET-OMat) chose its cut and starting positions, from which r²SCAN relaxed it, with its middle held. A reconstruction may have been missed.", "The remaining notes are on the crystal's structure and ground state.", "Where empty 5f levels set the gap, that in r²SCAN can be far narrower than a hybrid functional's, and we haven't tested it against measurement.", "With spin–orbit coupling a gap in r²SCAN is usually too narrow, so it needn't be nearer the real one than the gap without."], "structure": {"cell": {"a": 5.686, "b": 9.694, "c": 3.51}, "sites": [["Na", "4g", 0.0582, 0.3158, 0], ["U", "2b", 0, 0, 0.5], ["O", "4g", 0.211, 0.0543, 0], ["O", "4h", 0.1459, 0.8216, 0.5]], "relaxed_in": "r²SCAN", "starting_structure": "a calculated one from the Materials Project", "slab": {"atoms": 70, "thickness_A": 24.5, "surface_cell": {"a": 3.51, "b": 11.24, "gamma": 90.0}}}, "values": {"surface_energy_J_per_m2": 0.49, "ionisation_energy_eV": 5.0, "electron_affinity_eV": 2.87, "ionisation_energy_hse06_eV": 5.85, "electron_affinity_hse06_eV": 2.01, "gap_at_face_eV": 1.81, "filled_surface_states_above_valence_top_eV": 0.15, "empty_surface_states_below_conduction_bottom_eV": 0.16, "tensile_surface_stress_averaged_over_directions_N_per_m": -0.2, "outer_atoms_move_out_from_slab_middle_A": {"Na": -0.25}}, "ground_state": {"method": "r²SCAN", "program": "dft", "energy_above_hull_meV_per_atom": 0, "magnetic_order": "none"}, "notes_on_the_results": {"notes": ["The band edges in HSE06 rest on its gap for the crystal, of 3.84 eV. Spin–orbit coupling, which is left out, may narrow this gap, as it does those of UO₃'s forms by 0.4 to 1.0 eV (Wei et al., 2025). Without it, HSE06's gaps for four of those are 0.3 to 1.3 eV wider than the measured ones.", "The values leave out spin–orbit coupling, which takes the crystal's gap from 2.13 to 1.86 eV, and can move both band edges."]}, "run_times": {"this_property": ["The learned potential PET-OMat, first guess at the structure, which DFT may not use (14 atoms): 9 s on 4 vCPUs (AMD EPYC).", "The learned potential PET-OMat, screening and relaxations of candidate slabs, 3 runs (at most 128 atoms): from 80 s (1 face) to 9.8 min (14 faces) on 16 vCPUs, summing to 13 min.", "r²SCAN relaxation in a fixed cell, 6 runs (cell with vacuum): from 15 s (28 atoms, 15 k-points, 5 steps) to 36 s (42 atoms, 10 k-points, 6 steps) on 16 vCPUs (AMD EPYC), summing to 2.4 min.", "r²SCAN single point, 8 runs: from 10 s (14 atoms, 72 k-points) to 45 s (42 atoms, 8 k-points, cell with vacuum) on 4 vCPUs (AMD EPYC), summing to 3.6 min.", "r²SCAN single point, 4 runs (cell with vacuum): from 20 s (42 atoms, 12 k-points) to 33 s (70 atoms, 12 k-points) on 16 vCPUs (AMD EPYC), summing to 97 s.", "r²SCAN single point with band energies, 3 runs (cell with vacuum): from 49 s (42 atoms, 18 k-points, bands at 23 k-points) to 65 s (70 atoms, 12 k-points, bands at 23 k-points) on 16 vCPUs (AMD EPYC), summing to 2.8 min.", "r²SCAN single point with band energies, 2 runs (14 atoms, bands at 1 k-point): 8 s (54 k-points) and 10 s (48 k-points) on 4 vCPUs (AMD EPYC).", "HSE06 single point with band energies (14 atoms, 48 k-points, bands at 1 k-point): 40 s on 16 vCPUs (Intel Xeon 6975P-C).", "HSE06 single point, 3 runs (cell with vacuum): from 3.1 min (28 atoms, 12 k-points) to 19 min (42 atoms, 8 k-points) on 16 vCPUs (AMD EPYC), summing to 27 min.", "Together these used 13 vCPU-hours.", "These runs were for 3 cuts of its faces together."]}}